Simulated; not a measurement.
{"series": "the step X–H → bare X + H in a nearby bond, in a cell of charge −1 (X is the site's own atom), at the dangling bonds in a stack of SiO₂ on the polar faces of 4H-SiC", "what_changes": "the site", "about": "These values are gathered from the members' own records, and the series may have further members that aren't given here. A pair of members is compared in the methods that have both. The methods disagree on it if two put it in opposite orders, each by more than any stated margin, and it's otherwise too close to tell if one is within that margin. Signs are counted likewise. A percentage is null where the mean size is within the margin. Agreement between methods doesn't show that they're right.", "quantities": [{"quantity": "the reverse barrier, in eV", "methods_and_checks": ["Plane-wave PAW DFT, with waves that fade out about a cutoff of 510 eV and end at 561, the one k-point (¼, ¼, ¼) and 0.01 eV of Gaussian smearing. A learned potential proposed each route, and r²SCAN and HSE06 each relaxed its ends and its elastic band, unless a member's note says otherwise. The other hybrids are single points on HSE06's path, and the other functionals on r²SCAN's. Each member has its own lowest route, so the partner atoms can differ, as well as what the series changes. A route has a start and an end. Each is this route's own local minimum, with the reactants or the products side by side, and their lowest form can lie well under it. Against 10 measured activation energies of H₂'s reaction with dangling bonds and of the H's loss, with zero-point terms, HSE06 was 0.35 eV off on average (16% of their size). That missed our marks, but beat predicting no change between like cases. The others' mean misses were: HISS 0.36 eV (17%), r²SCAN 0.39 eV (18%). At the Si and Ge of a channel, its barriers counted from H₂ in the gas were on average 0.33 eV too low (21%), and its energies to free an H atom 0.48 eV too high (18%). Some of the measured barriers count from H₂ dissolved in the oxide, which could move that first error by 0.1 eV (6%) either way. Those are all in Si, SiGe, SiC or SiO₂, and no other material's, passivant's or step's energy was checked. For SiO₂ on the polar faces of 4H-SiC, the HSE06 barrier for holes from 4H-SiC into amorphous SiO₂, at its (0001) face, is 0.64 eV (23%) under the median of 4 laboratories' measurements, which span 1.1 eV. For SiO₂ on the polar faces of 4H-SiC, the HSE06 barrier for electrons from the valence edge of 4H-SiC into amorphous SiO₂, at its (0001) face, is 0.72 eV (12%) under one laboratory's measurement."], "members": [{"member": "a dangling bond on C, backed by three Si, at H185, 0.8 Å into the 4H-SiC from interface 2, the C face, (000-1), of 4H-SiC under SiO₂", "note": "In HSE06 and r²SCAN H283 ends on C3 alone, and not midway in a bond.", "HSE06": 2.22, "HISS": 2.52, "r²SCAN": 2.09}, {"member": "a dangling bond on Si, backed by three C, at H183, 0.8 Å into the 4H-SiC from interface 1, the Si face, (0001), of 4H-SiC under SiO₂", "note": "In HSE06 the path from the end has to climb at least 0.43 eV out of a well past the top, which is more than its barrier. So no rate is given that way. In HSE06 the path passes a well of at least 0.43 eV, so it is more than one step, and only one of its tops was climbed. In r²SCAN the path from the end has to climb at least 0.48 eV out of a well past the top, which is more than its barrier. So no rate is given that way. In r²SCAN the path passes a well of at least 0.48 eV, so it is more than one step, and only one of its tops was climbed.", "HSE06": 0.14, "HISS": 0.17, "r²SCAN": 0.13}], "agreement": {"margin": 0.05, "all methods": {"on_each_member's_sign": {"agree": 2, "disagree": 0}, "on_each_pair's_order": {"agree": 1, "disagree": 0}}, "HISS against HSE06": {"on_each_member's_sign": {"agree": 2, "disagree": 0}, "on_each_pair's_order": {"agree": 1, "disagree": 0}, "mean_difference": 0.165, "mean_absolute_difference_as_percent_of_the_mean_size": 14.0, "mean_absolute_difference_in_changes_between_members_as_percent_of_their_mean_size": 13.0}, "r²SCAN against HSE06": {"on_each_member's_sign": {"agree": 2, "disagree": 0}, "on_each_pair's_order": {"agree": 1, "disagree": 0}, "mean_difference": -0.07, "mean_absolute_difference_as_percent_of_the_mean_size": 5.9, "mean_absolute_difference_in_changes_between_members_as_percent_of_their_mean_size": 5.8}}}, {"quantity": "the top's height over the separated reactants, with the site neutral, any molecule in the gas and any carrier at the band edge of 4H-SiC, in eV", "methods_and_checks": ["Plane-wave PAW DFT, with waves that fade out about a cutoff of 510 eV and end at 561, the one k-point (¼, ¼, ¼) and 0.01 eV of Gaussian smearing. A learned potential proposed each route, and r²SCAN and HSE06 each relaxed its ends and its elastic band, unless a member's note says otherwise. The other hybrids are single points on HSE06's path, and the other functionals on r²SCAN's. Each member has its own lowest route, so the partner atoms can differ, as well as what the series changes. A route has a start and an end. Each is this route's own local minimum, with the reactants or the products side by side, and their lowest form can lie well under it. Against 10 measured activation energies of H₂'s reaction with dangling bonds and of the H's loss, with zero-point terms, HSE06 was 0.35 eV off on average (16% of their size). That missed our marks, but beat predicting no change between like cases. The others' mean misses were: HISS 0.36 eV (17%), r²SCAN 0.39 eV (18%). At the Si and Ge of a channel, its barriers counted from H₂ in the gas were on average 0.33 eV too low (21%), and its energies to free an H atom 0.48 eV too high (18%). Some of the measured barriers count from H₂ dissolved in the oxide, which could move that first error by 0.1 eV (6%) either way. Those are all in Si, SiGe, SiC or SiO₂, and no other material's, passivant's or step's energy was checked. For SiO₂ on the polar faces of 4H-SiC, the HSE06 barrier for holes from 4H-SiC into amorphous SiO₂, at its (0001) face, is 0.64 eV (23%) under the median of 4 laboratories' measurements, which span 1.1 eV. For SiO₂ on the polar faces of 4H-SiC, the HSE06 barrier for electrons from the valence edge of 4H-SiC into amorphous SiO₂, at its (0001) face, is 0.72 eV (12%) under one laboratory's measurement."], "members": [{"member": "a dangling bond on C, backed by three Si, at H185, 0.8 Å into the 4H-SiC from interface 2, the C face, (000-1), of 4H-SiC under SiO₂", "note": "In HSE06 and r²SCAN H283 ends on C3 alone, and not midway in a bond.", "HSE06": 3.24, "HISS": 3.29, "r²SCAN": 2.96}, {"member": "a dangling bond on Si, backed by three C, at H183, 0.8 Å into the 4H-SiC from interface 1, the Si face, (0001), of 4H-SiC under SiO₂", "note": "In HSE06 the path from the end has to climb at least 0.43 eV out of a well past the top, which is more than its barrier. So no rate is given that way. In HSE06 the path passes a well of at least 0.43 eV, so it is more than one step, and only one of its tops was climbed. In r²SCAN the path from the end has to climb at least 0.48 eV out of a well past the top, which is more than its barrier. So no rate is given that way. In r²SCAN the path passes a well of at least 0.48 eV, so it is more than one step, and only one of its tops was climbed.", "HSE06": 3.88, "HISS": 3.94, "r²SCAN": 3.86}], "agreement": {"margin": 0.05, "all methods": {"on_each_member's_sign": {"agree": 2, "disagree": 0}, "on_each_pair's_order": {"agree": 1, "disagree": 0}}, "HISS against HSE06": {"on_each_member's_sign": {"agree": 2, "disagree": 0}, "on_each_pair's_order": {"agree": 1, "disagree": 0}, "mean_difference": 0.055, "mean_absolute_difference_as_percent_of_the_mean_size": 1.5, "mean_absolute_difference_in_changes_between_members_as_percent_of_their_mean_size": 1.6}, "r²SCAN against HSE06": {"on_each_member's_sign": {"agree": 2, "disagree": 0}, "on_each_pair's_order": {"agree": 1, "disagree": 0}, "mean_difference": -0.15, "mean_absolute_difference_as_percent_of_the_mean_size": 4.2, "mean_absolute_difference_in_changes_between_members_as_percent_of_their_mean_size": 40.6}}}]}